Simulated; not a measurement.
{"formula": "TlCuThSe3", "space_group": "Cmcm", "property": "point defect", "of": {"defect": "Nb on Th's site"}, "method": {"name": "r²SCAN+rVV10 supercell at one k-point, searched from several starting structures in PBEsol, corrected for its size, and set against HSE06's band edges", "program": "VASP 6.6.1, with our DFT code for the band edges and the permittivity, and pydefect 0.10.1 for the correction"}, "notes": ["Charges from +2 to −3 were calculated, in a supercell of 48 atoms whose images lie 9.5 Å apart. There, at one mean-value k-point, away from Γ, VASP relaxed 27 defect structures with PBEsol, and then, with r²SCAN+rVV10, the best at each charge that the defect held. A relaxation stops, often at its first step in the second functional, once it is predicted to gain under 4 meV more in the first or 8 meV in the second, and that gain is counted. One that runs out of steps may have up to 50 meV left. The size correction (after Kumagai and Oba) uses a static permittivity of 15 to 21 by axis.", "Where Nb has a partly filled d or f shell, its levels are less sure, since r²SCAN misplaces such a shell. Much of the conduction-band bottom lies on Th, whose 5f levels r²SCAN+rVV10 misplaces, so the defect's levels are less sure than usual.", "The remaining notes are on the crystal's structure and ground state.", "r²SCAN+rVV10 puts Cu's and Ag's filled d levels too high, so such a compound's gap is typically 0.6 to 1.1 eV too narrow, and can close."], "caution": "Some of these results are doubtful; see the notes after them.", "values": {"host_band_gap_eV": 2.26, "stable_charges": [1, 0, -1, -2], "transition_levels": [{"charges": "+1/0", "above_valence_band_eV": 0.9, "below_conduction_band_eV": 1.36}, {"charges": "0/-1", "above_valence_band_eV": 1.27, "below_conduction_band_eV": 0.98}, {"charges": "-1/-2", "above_valence_band_eV": 1.9, "below_conduction_band_eV": 0.36}], "formation_energy_with_fermi_level_at_valence_band_top_eV": {"+1": 0.12, "0": 1.02, "-1": 2.29, "-2": 4.19, "-3": 6.76}, "formation_energy_with_fermi_level_in_mid_gap_eV": 1.02, "growth_for_these_energies": {"favours_the_defect": "most", "chemical_potentials_from_elements_at_0_K_eV": {"Nb": -1.76, "Th": -4.87}, "in_equilibrium_with": ["solid Tl₄ThSe₄ from Alexandria", "solid Cu₃NbSe₄ from the Materials Project", "solid Tl₂Nb₃Se₆ (structure by analogy)"]}, "unpaired_electrons": {"+1": 0, "0": 1, "-1": 2, "-2": 3}, "capture_of_a_carrier": {"charge_before": -1, "captures": "hole", "zero_phonon_line_eV": 1.28, "relaxation_energy_eV": 0.26, "mean_phonon_energy_meV": 21, "huang_rhys_factor": 12.4, "classical_barrier_to_nonradiative_capture_eV": 1.0, "emission_peak_if_radiative_eV": 1.02, "emission_width_at_300_K_eV": 0.28}}, "structure": {"cell": {"a": 4.173, "b": 14.232, "c": 10.887}, "sites": [["Tl", "4c", 0, 0.2518, 0.25], ["Cu", "4c", 0, 0.5343, 0.25], ["Th", "4a", 0, 0, 0], ["Se", "4c", 0, 0.9328, 0.25], ["Se", "8f", 0, 0.367, 0.5664]], "relaxed_in": "r²SCAN+rVV10", "starting_structure": "a measured one from the Crystallography Open Database"}, "ground_state": {"method": "r²SCAN+rVV10", "program": "our DFT code", "energy_above_hull_meV_per_atom": 0, "magnetic_order": "none"}, "notes_on_the_results": {"notes": ["Aligned by the mean electrostatic potential, HSE06's valence-band top lies 0.33 eV below r²SCAN+rVV10's, and its conduction-band bottom 0.05 eV above r²SCAN+rVV10's, whose gap is 1.88 eV with the supercell's settings. These values leave out spin–orbit coupling, which narrows the ground state's gap by 0.02 eV. Unless it is said below, a deep level stays put while those edges move, so its depth changes by that edge's shift.", "At a charge of +1, it has 6 Se at 2.51 to 3.06 Å and 2 Cu at 3.07 to 3.10 Å, where Th had 6 Se at 2.90 Å and 4 Cu at 3.46 Å (of which 2 Cu are now 3.74 Å away), and lies 0.3 Å off the site. At a charge of 0, with one unpaired electron and 85% of the atoms' spin on one Nb, it has 6 Se at 2.54 to 2.97 Å and 2 Cu at 3.14 Å, where Th had 6 Se at 2.90 Å and 4 Cu at 3.46 Å (of which 2 Cu are now 3.68 Å away), and lies 0.3 Å off the site. At a charge of −1, with two unpaired electrons and 93% of the atoms' spin on one Nb, it has 6 Se at 2.73 to 2.77 Å and 4 Cu at 3.41 to 3.47 Å, where Th had 6 Se at 2.90 Å and 4 Cu at 3.46 Å. At a charge of −2, with three unpaired electrons and 90% of the atoms' spin on one Nb, it has 6 Se at 2.77 to 2.82 Å and 4 Cu at 3.49 to 3.52 Å, where Th had 6 Se at 2.90 Å and 4 Cu at 3.46 Å.", "At a charge of −1 the defect can capture a hole from the valence-band top, which frees 1.28 eV. The atoms then move, by 6.0 amu^½ Å in mass-weighted distance, and give 0.26 eV to phonons, so the emission peaks at 1.02 eV. Of that relaxation, 0.13 eV is the correction for the cell's size, mostly for the ions' polarisation beyond it. The motion and its forces are only those within the cell. By the forces that set off that motion, the phonons' mean energy is 21 meV, and so the Huang–Rhys factor is 12. That makes the band 0.17 eV wide at half its height in the cold, and 0.28 eV at 300 K. The two states' parabolas cross 1.00 eV up, which is the classical barrier to capture without light. Any error in HSE06's gap passes into these energies. Stiff modes rule the phonons' mean energy, so the Huang–Rhys factor is a lower bound. In our tests in GaN, this method's emission peaks were 0.15 to 0.9 eV too low.", "With the Fermi level less than 0.16 eV below the conduction-band bottom its energy is below zero, so it would form until it had pushed the Fermi level back.", "At a charge of −3, where it isn't stable, the last carriers may be the band's own, which only so small a cell holds near the defect. Each charge's spin was chosen at a k-point that splits degenerate levels, and in PBEsol unless another came close there, so a higher one may be the true one. Only the nearest neighbours are listed, so longer bonds may be left out."], "on_the_method": {"known_error": "Twenty donors' levels were 0.15 eV from measured ones on average, but the seven deeper than 0.1 eV were 0.4 off and the worst 1.4; formation energies were 0.5 eV off for Schottky and Frenkel pairs, nearly all in halides, and a like calculation of neutral oxygen vacancies was 0.8 eV off."}}, "run_times": {"this_property": ["Our DFT code, r²SCAN single point, 2 runs (12 atoms): 15 s (48 k-points) and 26 s (144 k-points) on 4 vCPUs (AMD EPYC).", "Our DFT code, r²SCAN single point with band energies (12 atoms, 48 k-points, bands at 52 k-points): 11 s on 16 vCPUs (AMD EPYC).", "Our DFT code, r²SCAN single point with band energies (12 atoms, 48 k-points, bands at 16 k-points): 23 s on 4 vCPUs (AMD EPYC).", "Our DFT code, HSE06 single point with band energies (12 atoms, 48 k-points, bands at 2 k-points): 3.6 min on 16 vCPUs (Intel Xeon).", "Our DFT code, r²SCAN single point with band energies (12 atoms, 81 k-points, bands at 4 k-points): 17 s on 4 vCPUs (Intel Xeon).", "Our DFT code, r²SCAN DFPT Γ-point phonons, permittivity and Born charges with their ground state (12 atoms, 81 k-points, further k-points of its own for the field's response): 50 s on 16 vCPUs (AMD EPYC).", "pydefect, finite-size charge corrections, 29 runs: 1 to 3 s each on 4 vCPUs, summing to 50 s.", "Its runs, timed or not, include those on the perfect crystal, and any on an element, but not those behind its hull of competing phases."]}}